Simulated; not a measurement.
{"formula": "Cd2AuPuO6", "space_group": "C2/m", "property": "Mössbauer parameters", "of": {"nucleus": "197Au"}, "method": {"name": "r²SCAN", "program": "dft", "known_error": "Those of linear gold(I) were 11 to 38% too small, and those of square-planar gold(III) up to 1.9 mm/s off, most of all where the measured one is near zero. These runs use the DFT code's usual PAW data, as the ground state did."}, "notes": ["The hyperfine field rests on the calculated magnetic order, leaves out its orbital and dipolar parts, which can be as large, and isn't given as a value. It has hardly been tested at this nucleus, and may be several times off.", "Spin–orbit coupling is left out, which can move the gradients at and beside Au and Pu. In our tests it moved some heavy elements' by next to nothing, and Bi's in Bi₂Se₃ by over half.", "The gradients are those of the magnetic state, whose order, uneven filling of the orbitals or slight distortion can give a site a gradient or an asymmetry that the structure's symmetry forbids.", "The remaining notes are on the crystal's structure and ground state.", "r²SCAN+U can choose the wrong magnetic order, or give one to a crystal that really has none."], "caution": "The crystal's structure or ground state is in some doubt; see the notes after the results.", "structure": {"cell": {"a": 10.826, "b": 5.668, "c": 5.336, "beta": 114.78}, "sites": [["Cd", "4i", 0.2565, 0, 0.8297], ["Au", "2a", 0, 0, 0], ["Pu", "2d", 0, 0.5, 0.5], ["O", "4i", 0.3255, 0, 0.499], ["O", "8j", 0.0947, 0.2359, 0.865]], "relaxed_in": "r²SCAN+U (U = 1 eV on Pu)", "starting_structure": "a calculated one from the Alexandria database"}, "values": {"sites": {"Au": {"isomer_shift_mm_per_s": null, "quadrupole_splitting_mm_per_s": 1.46, "Vzz_1e21_V_per_m2": 13.5, "asymmetry": 0.33, "Vzz_axis": "at 89° to its shortest bond (to O)", "contact_hyperfine_field_T": null}}}, "ground_state": {"method": "r²SCAN+U", "program": "dft", "energy_above_hull_meV_per_atom": 42, "magnetic_order": "ferromagnetic", "kind_of_order_is_decided_in_this_method": false}, "notes_on_the_results": {"notes": ["The parameters are for atoms at rest. Velocities are for the γ ray of 77.3 keV. They are calculated without the U, on the structure and in the magnetic order that r²SCAN+U gave. The splitting has the sign of eQVzz, for the ground level's tabulated quadrupole moment Q of +547 mb (Stone, IAEA, INDC(NDS)-0833, 2021).", "At Au the isomer shift comes out as +1.42 mm/s.", "At Au the calculation gives a contact hyperfine field of +4.8 T, counted as positive along the crystal's net spin moment.", "By Löwdin's projections in the DFT code, Au's d orbitals hold 8.98 electrons, and dxy + dx²−y² − (dxz + dyz)/2 − dz² is −0.70, with z along the axis of Vzz. These counts move charge from anions to cations, so they compare only between sites with like neighbours, and to about 0.03 electron. A positive imbalance makes Vzz more positive, but uneven p orbitals, which aren't counted, often outweigh it.", "The isomer shift is against a source in Pt, from the density at the nucleus by a straight line that is fitted to the measured shifts of 12 sites. It misses those by nearly a fifth of their range, so the shift isn't given as a value.", "The remaining notes are on the crystal's structure and ground state.", "The ground state's moments on plutonium are the spins alone, without the orbital moments that spin–orbit coupling brings. The real moments on plutonium, and their order, may be quite different, or they may vanish.", "The magnetic order is undecided, since the lowest states are too close to rank with confidence.", "The gap depends on the order: in r²SCAN+U and on the same k-points, another state, with opposed spins and no net moment, has a gap that is 0.28 eV wider.", "The electrons with a U may settle in several states, and this is the lowest that a search found in this cell."]}, "run_times": {"this_property": ["r²SCAN single point with electric field gradients (10 atoms, 280 k-points, spin-polarised): 3.2 min on 4 vCPUs (Intel Xeon).", "r²SCAN single point (10 atoms, 72 k-points, spin-polarised): 39 s on 4 vCPUs (Intel Xeon).", "r²SCAN single point, 2 runs (10 atoms, 280 k-points, spin-polarised): 30 to 37 s each on 16 vCPUs (Intel Xeon).", "Together these used 33 vCPU-minutes."]}}